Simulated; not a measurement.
{"formula": "CsNdF4", "space_group": "P4/mmm", "property": "effective masses", "method": {"name": "r²SCAN without spin–orbit coupling or phonons, as the bare bands' conductivity masses, averaged over each edge's carriers at 300 K", "program": "Our DFT code and BoltzTraP2 26.3.1"}, "notes": ["A carrier's mass is the harmonic mean over directions.", "The distance to the next band is the least at one k-point, among the states within 0.1 eV of the edge.", "Real 4f levels, which are left out, can lie within the gap, and then take the place of a band edge.", "Values are capped at 50 mₑ. A heavier mass is only rough, and the interpolation's noise can make it far too light.", "The remaining notes are on the crystal's structure and ground state.", "Nd is calculated as trivalent, with its 4f electrons held in the core, so their moment and levels are left out. Its PAW file is pslibrary's, regenerated with an added f projector that was set by agreement with VASP.", "The gap in r²SCAN is usually too narrow, but the 4f levels that are left out, above all Pr's and Tb's, can really lie inside a wide gap, and make the real one narrower still."], "caution": "Some of these results are doubtful; see the notes after them.", "structure": {"cell": {"a": 4.024, "c": 7.003}, "sites": [["Cs", "1a", 0, 0, 0], ["Nd", "1d", 0.5, 0.5, 0.5], ["F", "4i", 0, 0.5, 0.3134]], "relaxed_in": "r²SCAN", "starting_structure": "a calculated one, made by putting other elements into a structure from the Materials Project or the Crystallography Open Database and relaxing it with the learned potential PET-OMat"}, "values": {"electron_mass_mₑ": 0.82, "electron_masses_by_direction_mₑ": {"in the ab plane": 0.71, "along c": 1.2}, "electron_density_of_states_mass_mₑ": 0.96, "effective_density_of_conduction_states_at_300_K_per_cm3": 2.4e+19, "conduction_bottom_at": "M", "distance_to_the_next_conduction_band_eV": 1.19, "hole_mass_mₑ": 3.8, "hole_masses_by_direction_mₑ": {"in the ab plane": 2.6, "along c": "over 50"}, "hole_density_of_states_mass_mₑ": 5.7, "effective_density_of_valence_states_at_300_K_per_cm3": 3.5e+20, "valence_top_at": "M", "distance_to_the_next_valence_band_eV": 0.13}, "ground_state": {"method": "r²SCAN", "program": "our DFT code", "energy_above_hull_meV_per_atom": 32, "magnetic_order_without_4f_moments": "none"}, "notes_on_the_results": {"notes": ["Holes, whose edge lies at M: 2.56 mₑ in the ab plane and 240 along c, with a harmonic mean of 3.82. Their density-of-states mass, with all bands and valleys, is 5.75 mₑ. At the edge's own wavevector, the next band lies 0.17 eV lower. Among the states within 0.1 eV of the edge, that vertical distance falls to about 0.13 eV.", "HSE06 puts the conduction bottom at Γ, so the electrons' masses may differ from these.", "The remaining notes are on the crystal's structure and ground state.", "The crystal lies 32 meV per atom above another structure of this formula, one from Alexandria in space group Pnma."], "on_the_method": {"known_error": "We have no test on bands as narrow as its holes', whose masses depend strongly on the functional, and whose real carriers often hop as small polarons."}}, "run_times": {"this_property": ["Our DFT code, r²SCAN single point with band energies, 5 runs (6 atoms, 72 k-points): from 9 s (bands at 56 k-points) to 24 s (bands at 320 k-points) on 4 vCPUs (Intel Xeon), summing to 87 s.", "BoltzTraP2, band interpolation and Boltzmann transport (6 atoms, 7 bands, 338 irreducible k-points): 7 s on 4 vCPUs (Intel Xeon).", "Together these used 6.3 vCPU-minutes."]}}